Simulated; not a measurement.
{"formula": "Sm3Ga5O12", "space_group": "Ia-3d", "property": "orbital make-up of the electronic states", "method": {"name": "r²SCAN, with Löwdin's projections of the states", "program": "our DFT code", "known_error": "In our tests on 61 crystals, our DFT code and VASP agreed within 0.05 eV on a centre and 1 point on a share nine times in ten, but another choice of orbitals often changes a share by 10 to 60% of itself, and typically moves a centre by 0.1 eV, or by 0.3 for an early metal's d and 0.7 for a metal's p."}, "notes": ["Our DFT code projects the states on free atoms' orbitals, made orthogonal by Löwdin's method, and our own script averages over energy, so counts and shares are approximate.", "A shell's centre is the mean energy of the middle 80% of its filled states, over all its element's atoms, and its marks are the means around their 10% and 90% points. Its count includes its share of the bonds, so a formally empty shell has one too.", "What a shell has below the lowest energy that is counted, as in the 2s bands of N, O and F, is left out, so its count can be short.", "Energies are from the valence-band top, and states are counted down to −12 eV, or −17 for Ga 4s. A shell may have gaps between its marks, so its centre is a mean and needn't be a level. Weight in a distant band can pull a mark far out, and the centre too.", "The shares of the highest filled and the lowest empty state are means over any states that are degenerate with them. Those within 0.3 eV can differ, since a flatter band nearby can outweigh that state.", "The d shell of Sm is wide enough to take in part of the neighbours' states, so its weight in the filled states can be too high.", "The remaining notes are on the crystal's structure and ground state.", "Sm is calculated as trivalent, with its 4f electrons held in the core, so their moment and levels are left out. Its PAW file is pslibrary's, regenerated with an added f projector that was set by agreement with VASP.", "Sm's empty 4f level may really lie below the conduction band, and narrow the gap.", "The gap in r²SCAN is usually too narrow, unless a real 4f level lies inside it."], "caution": "Some of these results are doubtful; see the notes after them.", "structure": {"cell": {"a": 12.428}, "sites": [["Sm", "24c", 0.125, 0, 0.25], ["Ga", "16a", 0, 0, 0], ["Ga", "24d", 0.375, 0, 0.25], ["O", "96h", 0.0293, 0.0533, 0.6489]], "relaxed_in": "r²SCAN", "starting_structure": "a calculated one from the Materials Project"}, "values": {"filled_shells": {"Sm 5d": {"electrons_per_atom": 1.2, "centre_eV": -2.26, "lower_mark_eV": -4.7, "upper_mark_eV": -0.7}, "Ga 4s": {"electrons_per_atom": 0.5, "centre_eV": -5.25, "lower_mark_eV": -10.9, "upper_mark_eV": -3.1}, "Ga 4p": {"electrons_per_atom": 0.8, "centre_eV": -2.93, "lower_mark_eV": -4.7, "upper_mark_eV": -1.3}, "O 2p": {"electrons_per_atom": 4.9, "centre_eV": -1.71, "lower_mark_eV": -4.4, "upper_mark_eV": -0.3}}, "shares_within_0.3_eV_of_the_valence_band_top_percent": {"O 2p": 95, "Sm 5d": 1, "the rest": 3}, "shares_within_0.3_eV_of_the_conduction_band_bottom_percent": {"Ga 4s": 36, "Sm 5d": 13, "O 2p": 5, "Ga 4p": 1, "the rest": 45}, "shares_of_the_highest_filled_state_percent": {"O 2p": 96, "Sm 5d": 1, "the rest": 3}, "shares_of_the_lowest_empty_state_percent": {"Ga 4s": 37, "Sm 5d": 12, "O 2p": 2, "the rest": 50}}, "ground_state": {"method": "r²SCAN", "program": "our DFT code", "energy_above_hull_meV_per_atom": 0, "magnetic_order_without_4f_moments": "none"}, "notes_on_the_results": {"notes": ["The rest of the states lies in shells that aren't named, such as most elements' outer s, or in no orbital, as between the atoms. At the conduction-band bottom it is so large that the named shells are a poor description. Most metals' empty p shells aren't projected on, so their neighbours' counts and shares take in part of that weight."]}, "run_times": {"this_property": ["Our DFT code, r²SCAN single point with density of states (80 atoms, 3×3×3 k-mesh, 7×7×7 k-mesh for the density of states): 1.9 min on 16 vCPUs (AMD EPYC)."]}}